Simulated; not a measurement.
{"formula": "Ba6As3IBr2", "space_group": "C2/m", "property": "relaxed structure and formation energy", "method": {"name": "r²SCAN+rVV10", "program": "dft"}, "notes": ["A learned potential took the relaxation's first steps, and DFT finished it. No distortion of lower symmetry was looked for, except any that an order of spins or orbitals brings, so the crystal may be unstable against one.", "The values with spin–orbit coupling rest on a further run, with no atom moved. All the others leave it out.", "The hull is built from a list of measured and predicted phases of these elements, in the same method. Most of those were relaxed by a learned potential and then loosely by DFT, which in a few left the potential's cell as it was.", "A label such as Ba1 counts that element's sites, in the structure's order.", "The formation energy is relative to bcc Ba, grey As, solid I₂ and solid Br₂.", "Our list of phases has no other structure of this formula, so none was compared.", "The gap in r²SCAN+rVV10 is typically 20 to 30% too narrow, by our tests."], "values": {"formation_energy_eV_per_atom": -1.841, "energy_above_hull_meV_per_atom": 6, "cohesive_energy_eV_per_atom": 4.09, "band_gap_eV": 1.35, "gap_is_direct": true, "least_direct_gap_eV": 1.35, "density_g_per_cm3": 4.71, "volume_Å3_per_atom": 39.21, "magnetic_order": "none", "formation_energy_with_spin_orbit_eV_per_atom": -1.838, "band_gap_with_spin_orbit_eV": 1.32, "least_direct_gap_with_spin_orbit_eV": 1.32, "dimensions_of_bonding": 3, "is_polar": false, "nearest_neighbours_Å": {"Ba–As": 3.21, "Ba–Br": 3.54, "Ba–I": 3.6}, "neighbours": {"Ba1": "3 As (2 at 3.25 and 1 at 3.26 Å) and 3 Br (1 at 3.54 and 2 at 3.55 Å) [BaAs₃Br₃ octahedron, angles 85 to 95°]", "Ba2": "3 As (1 at 3.22 and 2 at 3.26 Å), 2 Br at 3.56 Å and 1 I at 3.60 Å [BaAs₃Br₂I octahedron, angles 84 to 96°]", "Ba3": "3 As (2 at 3.21 and 1 at 3.25 Å), 1 Br at 3.57 Å and 2 I at 3.60 Å [BaAs₃BrI₂ octahedron, angles 83 to 96°]", "As1 and As2": "6 Ba at 3.21 to 3.26 Å", "I": "6 Ba at 3.60 Å", "Br": "6 Ba at 3.54 to 3.57 Å"}, "lowest_mixture_of_other_formulas": [{"formula": "Ba2AsBr", "space_group": "R-3m", "share_of_atoms": 0.667, "formation_energy_eV_per_atom": -1.892, "structure_is_from": "OQMD"}, {"formula": "Ba2AsI", "space_group": "R-3m", "share_of_atoms": 0.333, "formation_energy_eV_per_atom": -1.756, "structure_is_by_analogy": true}], "energy_above_that_mixture_meV_per_atom": 6}, "structure": {"cell": {"a": 21.019, "b": 4.778, "c": 9.664, "beta": 104.16}, "sites": [["Ba", "4i", 0.1598, 0, 0.1005], ["Ba", "4i", 0.1761, 0, 0.5662], ["Ba", "4i", 0.4928, 0, 0.7743], ["As", "2a", 0, 0, 0], ["As", "4i", 0.3338, 0, 0.6682], ["I", "2c", 0, 0, 0.5], ["Br", "4i", 0.3329, 0, 0.1664]], "relaxed_in": "r²SCAN+rVV10", "before_relaxation": {"source": "a calculated one from the Alexandria database", "space_group": "C2/m", "cell": {"a": 21.426, "b": 4.819, "c": 9.866, "beta": 105.06}, "sites": [["Ba", "4i", 0.1591, 0, 0.1019], ["Ba", "4i", 0.1766, 0, 0.5649], ["Ba", "4i", 0.4921, 0, 0.7755], ["As", "2a", 0, 0, 0], ["As", "4i", 0.3337, 0, 0.6678], ["I", "2c", 0, 0, 0.5], ["Br", "4i", 0.3325, 0, 0.1656]]}}, "notes_on_the_results": {"notes": ["Through its 3 As and 3 Br, Ba1 shares edges with 12 Ba, and corners with 6 Ba (Ba–As/Br–Ba 179 to 180°). Through its 3 As, 1 I and 2 Br, Ba2 shares edges with 12 Ba, and corners with 6 Ba (Ba–As/Br/I–Ba 179 to 180°). Through its 3 As, 2 I and 1 Br, Ba3 shares edges with 12 Ba, and corners with 6 Ba (Ba–As/Br/I–Ba 179 to 180°).", "No moments survive from a start with parallel spins.", "The band gap is direct, at the zone-boundary point k = (1, 0, 0). Here k is in the reciprocal axes of the conventional cell."], "on_the_method": {"known_error": "On compounds with a large volume per atom in our tests, it missed measured formation enthalpies by 0.06 eV per atom and volumes by 1.7% on average. Its competing phases and elements may have used any of our builds. Put on one zero, their energies agreed within 0.13 meV per atom in nine of ten, but about one magnetic run in fifty ended in another state."}}, "run_times": {"relaxation_and_ground_state": ["The learned potential PET-MAD, first guess at the structure, which DFT may not use (12 atoms): 11 s on 4 vCPUs (Intel Xeon).", "r²SCAN+rVV10 single point, 2 runs (12 atoms): 11 s (15 k-points) and 26 s (24 k-points, spin-polarised) on 4 vCPUs (Intel Xeon).", "r²SCAN+rVV10 relaxation, 2 runs (12 atoms): 5 s (24 k-points, 5 steps) and 17 s (96 k-points, 2 steps) on 16 vCPUs.", "r²SCAN+rVV10 single point with band energies, 3 runs (12 atoms, 24 k-points): from 8 s (bands at 74 k-points) to 10 s (bands at 56 k-points) on 16 vCPUs, summing to 26 s.", "r²SCAN+rVV10+SOC single point with band energies (12 atoms, 15 k-points, bands at 8 k-points): 9 s on 16 vCPUs (Intel Xeon).", "Together these used 18 vCPU-minutes."]}}